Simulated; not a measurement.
{"material": "Au(111) on TaC(110) (rock salt structure)", "family": "metal films on conducting carbides and nitrides", "design": {"metal": "Au(111)", "substrate": "TaC(110)"}, "interface": "Au(111) on TaC(110) (rock salt structure)", "metal_structure": "fcc", "model": "A clean film on a clean face, at 0 K. It is strained to a common cell with at least six of its atoms to a layer, and never to a smaller one or a multiple of that, even where the two lattices match, so it usually meets the face at many different sites. The work of adhesion is the work to part them, or twice the metal's surface energy if that is less. The contact angle follows from it by the Young–Dupré equation.", "method": "r²SCAN+rVV10 with PAW at 450 eV, in the DFT code. The learned potential PET-MAD searched for the face's reconstruction and the film's placing, and DFT relaxed the lowest that it found, with the ceramic's lower half held and the film's outer layers rigid. There is no dipole correction. Each material's crystal and surface energy, and an insulator's band edges, were calculated once beforehand, and aren't among this design's timed runs.", "check_against_measurements": {"summary": "The work of adhesion was compared with published wetting, mostly read at second hand (Samsonov 1980, Xiao 1996, Nicholas 1998, Frage 2002, and others). Nearly all is of liquid drops, whose works were divided by 0.78, the median ratio of the liquids' measured tensions to the calculated surface energies. Only six pairs on these crystals were scored, too few for a verdict. Changes between Ag, Cu, Co and Ni on TiN were 0.89 J/m² off, against 1.68 for predicting none. The one change of substrate was 2.7 J/m² off, against a single doubtful angle for Co on ZrN, so the least change is supported only for a change of metal. On TiN and TiC, Ag, Cu, Co and Sn came out 0.5 to 1.2 J/m² too high. Pairs that reacted in the laboratory or were disputed were left out, though some are allowed here, such as Co on TiC. The angle was not scored, and the height is unchecked. Those six are all on the rock salt structure. Two that were found later, Cu on Mo₂C and Ag on Ti₂SnC, were missed by 0.1 and 0.2 J/m². The second was calculated to wet fully, so its value is just twice silver's surface energy. The other structures are unchecked, as are films of Sb, Bi and compounds.", "properties": {"work of adhesion": {"bar": "missed, with an error in a change of 1.30 J/m² where at most 0.45 was allowed, on 4 independent changes where 8 were needed", "least_change_taken_as_resolved": "1.5 J/m²"}}}, "work_of_adhesion_J_per_m2": 2.45, "work_to_part_J_per_m2": 3.16, "work_to_part_before_sides_relax_J_per_m2": 3.4, "work_to_part_by_PET_MAD_J_per_m2": 2.51, "given_back_as_sides_relax_J_per_m2": {"film": 0.12, "ceramic": 0.11}, "contact_angle_degrees": 0, "metal_surface_energy_J_per_m2": 1.22, "ceramic_surface_energy_mean_of_both_faces_J_per_m2": 3.75, "first_layer_above_highest_ceramic_atom_angstrom": 2.19, "first_layer_to_nearest_ceramic_atom": {"Au–C": {"least_angstrom": 2.15, "mean_angstrom": 2.73, "film_atoms": 13, "film_atoms_near_the_least": 7, "near_means_within_angstrom": 0.35}, "Au–Ta": {"least_angstrom": 2.73, "mean_angstrom": 2.88, "film_atoms": 13, "film_atoms_near_the_least": 11, "near_means_within_angstrom": 0.35}}, "in_the_top_angstrom_of_a_cell_of_the_bare_face": "1 C and 1 Ta", "area_angstrom2": 98.2, "film_principal_strains": [0.0338, 0.0038], "angle_as_laid_between_film_shortest_in_plane_bond_and_face_shortest_repeat_degrees": 6.7, "k_mesh": [4, 2, 1], "structure_relaxed_by_PET_MAD": {"cell_angstrom": [[-6.299, 4.454, 0.0], [-9.449, -8.909, 0.0], [0.0, 0.0, 28.203]], "elements": ["C", "C", "C", "C", "C", "C", "C", "Ta", "Ta", "Ta", "Ta", "Ta", "Ta", "Ta", "C", "C", "C", "C", "C", "C", "C", "Ta", "Ta", "Ta", "Ta", "Ta", "Ta", "Ta", "C", "C", "C", "C", "C", "C", "C", "Ta", "Ta", "Ta", "Ta", "Ta", "Ta", "Ta", "C", "C", "C", "C", "C", "C", "C", "Ta", "Ta", "Ta", "Ta", "Ta", "Ta", "Ta", "C", "C", "C", "C", "C", "C", "C", "Ta", "Ta", "Ta", "Ta", "Ta", "Ta", "Ta", "C", "C", "C", "C", "C", "C", "C", "Ta", "Ta", "Ta", "Ta", "Ta", "Ta", "Ta", "Au", "Au", "Au", "Au", "Au", "Au", "Au", "Au", "Au", "Au", "Au", "Au", "Au", "Au", "Au", "Au", "Au", "Au", "Au", "Au", "Au", "Au", "Au", "Au", "Au", "Au", "Au", "Au", "Au", "Au", "Au", "Au", "Au", "Au", "Au", "Au", "Au", "Au", "Au", "Au", "Au", "Au", "Au", "Au", "Au", "Au", "Au", "Au", "Au", "Au", "Au", "Au"], "positions_angstrom": [[-12.598, -2.226, 5.5], [-9.448, -2.226, 5.5], [-3.149, -2.226, 5.5], [-6.299, -2.226, 5.5], [-6.299, 2.229, 5.5], [-12.598, -6.68, 5.5], [-9.448, -6.68, 5.5], [-12.598, -4.452, 5.688], [-9.448, -4.452, 5.688], [-9.448, 0.002, 5.688], [-6.299, -4.452, 5.688], [-6.299, 0.002, 5.688], [-3.149, 0.002, 5.688], [-9.448, -8.906, 5.688], [-11.023, -4.453, 7.068], [-7.874, -4.453, 7.068], [-7.874, 0.002, 7.068], [-4.724, -4.453, 7.068], [-4.724, 0.002, 7.068], [-1.574, 0.002, 7.068], [-14.173, -4.453, 7.068], [-11.023, -2.225, 6.974], [-7.874, -2.225, 6.974], [-7.874, 2.229, 6.974], [-4.724, -2.225, 6.974], [-4.724, 2.229, 6.974], [-11.023, -6.679, 6.974], [-7.874, -6.679, 6.974], [-12.599, -2.227, 8.652], [-9.449, -2.227, 8.652], [-3.15, -2.227, 8.652], [-6.299, -2.227, 8.652], [-6.299, 2.227, 8.652], [-3.15, 2.227, 8.652], [-9.449, -6.681, 8.652], [-12.599, -4.454, 8.652], [-9.449, -4.454, 8.652], [-9.449, 0.0, 8.652], [-6.299, -4.454, 8.652], [-6.299, 0.0, 8.652], [-3.15, 0.0, 8.652], [0.0, 0.0, 8.652], [-11.033, -4.451, 10.214], [-7.869, -4.45, 10.233], [-7.867, -0.002, 10.216], [-4.731, -4.456, 10.234], [-4.718, -0.002, 10.209], [-1.576, 0.001, 10.206], [-14.181, -4.45, 10.208], [-11.02, -2.224, 10.231], [-7.879, -2.231, 10.231], [-7.866, 2.223, 10.238], [-4.714, -2.238, 10.235], [-4.722, 2.228, 10.241], [-11.03, -6.675, 10.239], [-7.884, -6.67, 10.234], [-12.627, -2.221, 11.838], [-9.451, -2.228, 11.843], [-3.122, -2.236, 11.83], [-6.275, -2.236, 11.84], [-6.287, 2.223, 11.835], [-12.611, -6.68, 11.835], [-9.48, -6.675, 11.828], [-12.638, -4.457, 11.839], [-9.483, -4.449, 11.838], [-9.424, -0.006, 11.842], [-6.301, -4.455, 11.906], [-6.264, 0.003, 11.842], [-3.136, 0.003, 11.84], [-9.465, -8.912, 11.838], [-11.068, -4.433, 13.377], [-7.91, -4.434, 13.402], [-7.832, -0.022, 13.367], [-4.694, -4.479, 13.406], [-4.703, -0.018, 13.359], [-1.574, -0.003, 13.36], [-14.198, -4.442, 13.356], [-11.059, -2.253, 13.238], [-7.847, -2.214, 13.239], [-7.847, 2.239, 13.286], [-4.674, -2.214, 13.268], [-4.724, 2.234, 13.307], [-11.054, -6.68, 13.286], [-7.93, -6.688, 13.264], [-21.684, -7.137, 15.652], [-24.124, -8.289, 15.478], [-17.311, -4.475, 15.53], [-20.386, -4.604, 15.519], [-23.462, -4.891, 15.48], [-19.987, -9.561, 15.467], [-12.976, -1.81, 15.653], [-15.867, -1.995, 15.65], [-18.893, -2.16, 15.659], [-15.732, -6.802, 15.657], [-18.772, -6.96, 15.648], [-11.198, -4.036, 15.517], [-14.244, -4.347, 15.523], [-19.869, -8.242, 17.986], [-22.691, -8.634, 17.968], [-15.682, -5.144, 17.968], [-18.621, -5.428, 17.986], [-21.535, -5.749, 18.017], [-24.384, -6.24, 17.74], [-11.431, -2.124, 17.941], [-14.397, -2.49, 18.023], [-17.357, -2.791, 17.992], [-20.345, -3.092, 17.973], [-17.018, -7.903, 17.969], [-16.105, -0.061, 17.945], [-12.724, -4.84, 17.958], [-18.231, -8.949, 20.336], [-21.138, -9.292, 20.336], [-14.112, -5.866, 20.336], [-17.02, -6.208, 20.336], [-19.927, -6.551, 20.336], [-22.834, -6.894, 20.336], [-9.994, -2.782, 20.336], [-12.901, -3.124, 20.336], [-15.808, -3.467, 20.336], [-18.716, -3.81, 20.336], [-21.623, -4.152, 20.336], [-14.597, -0.726, 20.336], [-17.504, -1.069, 20.336], [-21.3, -7.579, 22.703], [-24.207, -7.921, 22.703], [-17.181, -4.495, 22.703], [-20.088, -4.838, 22.703], [-22.996, -5.18, 22.703], [-19.604, -9.977, 22.703], [-13.062, -1.411, 22.703], [-15.97, -1.754, 22.703], [-18.877, -2.097, 22.703], [-15.485, -6.894, 22.703], [-18.392, -7.236, 22.703], [-11.366, -3.81, 22.703], [-14.274, -4.152, 22.703]]}, "structure_relaxed_by_DFT": {"cell_angstrom": [[-6.299, 4.454, 0.0], [-9.449, -8.909, 0.0], [0.0, 0.0, 28.203]], "elements": ["C", "C", "C", "C", "C", "C", "C", "Ta", "Ta", "Ta", "Ta", "Ta", "Ta", "Ta", "C", "C", "C", "C", "C", "C", "C", "Ta", "Ta", "Ta", "Ta", "Ta", "Ta", "Ta", "C", "C", "C", "C", "C", "C", "C", "Ta", "Ta", "Ta", "Ta", "Ta", "Ta", "Ta", "C", "C", "C", "C", "C", "C", "C", "Ta", "Ta", "Ta", "Ta", "Ta", "Ta", "Ta", "C", "C", "C", "C", "C", "C", "C", "Ta", "Ta", "Ta", "Ta", "Ta", "Ta", "Ta", "C", "C", "C", "C", "C", "C", "C", "Ta", "Ta", "Ta", "Ta", "Ta", "Ta", "Ta", "Au", "Au", "Au", "Au", "Au", "Au", "Au", "Au", "Au", "Au", "Au", "Au", "Au", "Au", "Au", "Au", "Au", "Au", "Au", "Au", "Au", "Au", "Au", "Au", "Au", "Au", "Au", "Au", "Au", "Au", "Au", "Au", "Au", "Au", "Au", "Au", "Au", "Au", "Au", "Au", "Au", "Au", "Au", "Au", "Au", "Au", "Au", "Au", "Au", "Au", "Au", "Au"], "positions_angstrom": [[-12.598, -2.226, 5.5], [-9.448, -2.226, 5.5], [-3.149, -2.226, 5.5], [-6.299, -2.226, 5.5], [-6.299, 2.229, 5.5], [-12.598, -6.68, 5.5], [-9.448, -6.68, 5.5], [-12.598, -4.452, 5.688], [-9.448, -4.452, 5.688], [-9.448, 0.002, 5.688], [-6.299, -4.452, 5.688], [-6.299, 0.002, 5.688], [-3.149, 0.002, 5.688], [-9.448, -8.906, 5.688], [-11.023, -4.453, 7.068], [-7.874, -4.453, 7.068], [-7.874, 0.002, 7.068], [-4.724, -4.453, 7.068], [-4.724, 0.002, 7.068], [-1.574, 0.002, 7.068], [-14.173, -4.453, 7.068], [-11.023, -2.225, 6.974], [-7.874, -2.225, 6.974], [-7.874, 2.229, 6.974], [-4.724, -2.225, 6.974], [-4.724, 2.229, 6.974], [-11.023, -6.679, 6.974], [-7.874, -6.679, 6.974], [-12.599, -2.227, 8.652], [-9.449, -2.227, 8.652], [-3.15, -2.227, 8.652], [-6.299, -2.227, 8.652], [-6.299, 2.227, 8.652], [-3.15, 2.227, 8.652], [-9.449, -6.681, 8.652], [-12.599, -4.454, 8.652], [-9.449, -4.454, 8.652], [-9.449, 0.0, 8.652], [-6.299, -4.454, 8.652], [-6.299, 0.0, 8.652], [-3.15, 0.0, 8.652], [0.0, 0.0, 8.652], [-11.028, -4.452, 10.219], [-7.874, -4.455, 10.227], [-7.873, -0.004, 10.22], [-4.728, -4.456, 10.227], [-4.723, -0.003, 10.214], [-1.577, -0.002, 10.212], [-14.179, -4.454, 10.214], [-11.026, -2.228, 10.261], [-7.876, -2.231, 10.262], [-7.873, 2.219, 10.262], [-4.727, -2.231, 10.261], [-4.727, 2.225, 10.265], [-11.03, -6.677, 10.259], [-7.875, -6.68, 10.26], [-12.612, -2.226, 11.837], [-9.45, -2.232, 11.846], [-3.135, -2.237, 11.819], [-6.292, -2.238, 11.837], [-6.296, 2.222, 11.834], [-12.612, -6.684, 11.832], [-9.472, -6.68, 11.815], [-12.628, -4.462, 11.834], [-9.463, -4.45, 11.84], [-9.44, -0.013, 11.843], [-6.3, -4.46, 11.874], [-6.279, 0.001, 11.836], [-3.146, 0.001, 11.835], [-9.466, -8.917, 11.833], [-11.05, -4.441, 13.365], [-7.893, -4.449, 13.379], [-7.856, -0.023, 13.35], [-4.71, -4.474, 13.376], [-4.714, -0.015, 13.348], [-1.579, -0.007, 13.346], [-14.194, -4.451, 13.343], [-11.057, -2.252, 13.261], [-7.843, -2.223, 13.266], [-7.865, 2.232, 13.282], [-4.687, -2.219, 13.269], [-4.728, 2.225, 13.3], [-11.043, -6.685, 13.274], [-7.922, -6.697, 13.26], [-21.774, -7.054, 15.64], [-24.122, -8.387, 15.466], [-17.328, -4.484, 15.513], [-20.402, -4.578, 15.508], [-23.533, -4.832, 15.466], [-20.081, -9.444, 15.466], [-12.973, -1.877, 15.66], [-15.876, -2.037, 15.653], [-18.888, -2.163, 15.657], [-15.755, -6.804, 15.66], [-18.818, -6.927, 15.654], [-11.196, -4.054, 15.503], [-14.265, -4.382, 15.502], [-19.863, -8.238, 17.965], [-22.667, -8.657, 17.923], [-15.669, -5.125, 17.937], [-18.596, -5.41, 17.964], [-21.502, -5.737, 18.001], [-24.333, -6.261, 17.704], [-11.375, -2.113, 17.898], [-14.387, -2.485, 18.0], [-17.361, -2.781, 17.967], [-20.351, -3.08, 17.942], [-17.024, -7.912, 17.943], [-16.087, -0.062, 17.915], [-12.711, -4.818, 17.919], [-18.222, -8.946, 20.258], [-21.129, -9.289, 20.258], [-14.103, -5.862, 20.258], [-17.01, -6.205, 20.258], [-19.918, -6.548, 20.258], [-22.825, -6.89, 20.258], [-9.984, -2.779, 20.258], [-12.891, -3.121, 20.258], [-15.799, -3.464, 20.258], [-18.706, -3.807, 20.258], [-21.613, -4.149, 20.258], [-14.587, -0.723, 20.258], [-17.495, -1.066, 20.258], [-21.29, -7.576, 22.626], [-24.198, -7.918, 22.626], [-17.172, -4.492, 22.626], [-20.079, -4.835, 22.626], [-22.986, -5.177, 22.626], [-19.594, -9.974, 22.626], [-13.053, -1.408, 22.626], [-15.96, -1.751, 22.626], [-18.868, -2.094, 22.626], [-15.476, -6.89, 22.626], [-18.383, -7.233, 22.626], [-11.357, -3.807, 22.626], [-14.264, -4.149, 22.626]]}, "work_of_adhesion_is_capped": "The calculated work to part is larger than the metal's own work of cohesion, so the work of adhesion is the latter. The work to part is the interface's, and a margin of under about 0.1 J/m² doesn't settle which would break first.", "run_times": ["search of a film's placings with PET-MAD (136 atoms): 66 s on 16 vCPUs (Intel Xeon).", "r²SCAN+rVV10 relaxation of a slab, 5 runs (52 to 136 atoms): 58 to 652 s each on 16 vCPUs (AMD EPYC, Intel Xeon)."]}